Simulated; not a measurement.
{"formula": "Pt3TeS8", "space_group": "R-3m", "property": "Bader charges", "method": {"name": "r²SCAN+rVV10, with Bader's analysis of the density", "program": "our DFT code", "known_error": "In our tests on over 100 crystals, our DFT code's and VASP's mean charges of an element differed by 0.01 e in the median, and by about 0.3 e at most, in perchlorates, where our DFT code's match a calculation with all the electrons."}, "notes": ["Sites are numbered by element in the order of the structure's list, and are given only where an element's atoms differ by 0.05 e or more.", "A Bader charge is not an oxidation state: in a salt it's usually smaller, and in an alloy it also counts how the atoms share the space.", "Our own script averages the atoms' charges, and gives any maximum of the density on a bond between two like atoms of a non-metal or metalloid to those atoms.", "The values leave out spin–orbit coupling.", "The remaining notes are on the crystal's structure and ground state.", "Without spin–orbit coupling, a narrow gap in r²SCAN+rVV10 of a compound of Sb, Te, Hg or Tl can be too wide as well as too narrow."], "structure": {"cell": {"a": 7.125, "c": 17.162}, "sites": [["Pt", "9d", 0.5, 0, 0.5], ["Te", "3b", 0, 0, 0.5], ["S", "6c", 0, 0, 0.2389], ["S", "18h", 0.1519, 0.8481, 0.0866]], "relaxed_in": "r²SCAN+rVV10", "starting_structure": "a calculated one from the Alexandria database"}, "values": {"mean_charges_e": {"Pt": 0.52, "Te": 1.27, "S": -0.36}, "charges_of_unlike_sites_e": {"S1": -0.28, "S2": -0.38}, "mean_basin_volumes_Å3": {"Pt": 15.9, "Te": 18.7, "S": 23.2}}, "ground_state": {"method": "r²SCAN+rVV10", "program": "our DFT code", "energy_above_hull_meV_per_atom": 78, "magnetic_order": "none"}, "notes_on_the_results": {"notes": ["The remaining notes are on the crystal's structure and ground state.", "The crystal's relaxation began in space group C2/m with 12 atoms in the primitive cell, and ended within 0.03 Å of the higher symmetry of space group R-3m."]}, "run_times": {"this_property": ["Our DFT code, r²SCAN+rVV10 single point with Bader charges (12 atoms, 162 k-points): 12 s on 16 vCPUs (AMD EPYC)."]}}